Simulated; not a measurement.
{"formula": "Cu2ZnSiS4", "space_group": "Pc", "property": "point defect", "of": {"defect": "Ce on Cu's site", "site": ["Cu", "2a", 0, 0.1542, 0]}, "method": {"name": "r²SCAN supercell at one k-point, searched from several starting structures in PBEsol, corrected for its size, and set against HSE06's band edges", "program": "VASP 6.6.1, with our DFT code for the band edges and the permittivity, and pydefect 0.10.1 for the correction", "known_error": "Levels of a 4f shell weren't checked against measurement, but in r²SCAN Eu's lay 1.1 and 2.9 eV nearer the valence band, in two crystals, than an empirical model of spectra puts them; formation energies were 0.5 eV off for Schottky and Frenkel pairs, nearly all in halides, and a like calculation of neutral oxygen vacancies was 0.8 eV off."}, "notes": ["Each charge's spin was chosen in PBEsol, at a k-point that splits degenerate levels, so a higher one may be the true one. Only the nearest neighbours are listed, so longer bonds may be left out.", "The remaining notes are on the crystal's structure and ground state.", "r²SCAN puts Cu's and Ag's filled d levels too high, so such a compound's gap is typically 0.6 to 1.1 eV too narrow, and can close."], "caution": "Some of these results are doubtful; see the notes after them.", "values": {"stable_charges": null, "transition_levels": null, "formation_energy_with_fermi_level_at_valence_band_top_eV": null, "formation_energy_with_fermi_level_in_mid_gap_eV": null}, "structure": {"cell": {"a": 6.112, "b": 6.368, "c": 9.575, "beta": 129.64}, "sites": [["Cu", "2a", 0, 0.1542, 0], ["Cu", "2a", 0.2458, 0.329, 0.7508], ["Zn", "2a", 0.747, 0.3254, 0.2467], ["Si", "2a", 0.5033, 0.1732, 0.499], ["S", "2a", 0.1566, 0.175, 0.5034], ["S", "2a", 0.3762, 0.3297, 0.2586], ["S", "2a", 0.6209, 0.1424, 0.9947], ["S", "2a", 0.8625, 0.3263, 0.7397]], "relaxed_in": "r²SCAN", "starting_structure": "a calculated one from the Materials Project"}, "ground_state": {"method": "r²SCAN", "program": "our DFT code", "energy_above_hull_meV_per_atom": 0, "magnetic_order": "none"}, "notes_on_the_results": {"notes": ["Charges from +3 to −3 were calculated, in a supercell of 64 atoms whose images lie 11.5 Å apart. There, at one mean-value k-point, away from Γ, VASP relaxed 30 defect structures with PBEsol, and then, with r²SCAN, the best at each charge that the defect held. A relaxation stops, often at its first step in the second functional, once it is predicted to gain under 4 meV more in the first or 8 meV in the second, and that gain is counted. One that runs out of steps may have up to 50 meV left. The size correction (after Kumagai and Oba) uses a static permittivity of 8.5 to 9.0 by axis. Of two sites it is on the one that is lowest at a charge of +3, by 0.37 eV in PBEsol. Its other charges were started only there, and on another site its levels may differ.", "The band edges are HSE06's, by our DFT code, 3.1 eV apart. Aligned by the mean electrostatic potential, HSE06's valence-band top lies 0.75 eV below r²SCAN's, and its conduction-band bottom 0.15 eV above r²SCAN's, whose gap is 2.15 eV with the supercell's settings. Unless it is said below, a deep level stays put while those edges move, so its depth changes by that edge's shift.", "The defect's levels aren't settled, since at a charge of +2, +1, 0 and −2 a run didn't finish or didn't settle.", "The study goes on without counting those runs of the defect, so none of the numbers below is settled. That leaves no calculated state at a charge of 0, though one there may be stable. It may lie far lower, so any formation energy below may be far too high, and any charge beyond those that were calculated is a guess. As the Fermi level rises through the gap, the defect's charge goes from +2 to +1, then −1, then −2. (+2/+1) lies 1.85 eV above the valence-band top and 1.21 eV below the conduction-band bottom. (+1/−1) isn't settled: at a charge of 0, a state that holds its electron may be missing. Whatever that state's energy, the charges +1 and −1 cross 2.51 eV above the valence-band top and 0.54 eV below the conduction-band bottom, so the donor level is at least that deep. The charge of −1 may not be stable at all, since the state at a charge of 0 may lie lower. (−1/−2) lies 2.53 eV above the valence-band top and 0.52 eV below the conduction-band bottom.", "At a charge of +2, with one unpaired electron and 96% of the atoms' spin on one Ce, it has 4 S at 2.66 to 3.17 Å, 1 Cu at 3.08 Å and 1 Zn at 3.23 Å, where Cu had 4 S at 2.29 to 2.33 Å, and lies 1.1 Å off the site. At a charge of +1, with two unpaired electrons and 86% of the atoms' spin on one Ce, it has 5 S at 2.70 to 3.29 Å, 1 Zn at 3.03 Å and 1 Cu at 3.07 Å, where Cu had 4 S at 2.29 to 2.33 Å, and lies 1.2 Å off the site. At a charge of −1, it has 5 S at 2.51 to 3.04 Å, 1 Si at 2.80 Å and 1 Zn at 2.91 Å, where Cu had 4 S at 2.29 to 2.33 Å (of which 1 S is now 3.56 Å away), and lies 1.6 Å off the site, and one Zn atom has moved 1.6 Å off its site. At a charge of −2, with one unpaired electron and 92% of the atoms' spin on one Ce, it has 5 S at 2.61 to 3.15 Å, 1 Si at 2.80 Å and 1 Zn at 3.00 Å, where Cu had 4 S at 2.29 to 2.33 Å (of which 1 S is now 3.38 Å away), and lies 1.6 Å off the site, and one Zn atom has moved 1.6 Å off its site.", "Formation energy, not settled: 3.93 eV with the Fermi level in mid-gap (0.88 eV at the valence-band top and 4.18 eV at the conduction-band bottom), under the conditions of growth that favour the defect most, with chemical potentials, counted from the elements at 0 K, of −4.76 eV for Ce and −0.06 eV for Cu, in equilibrium with solid Cu₄Si from our own calculations, solid SiS₂ from the Materials Project, solid ZnS from the Materials Project and solid Ce₃CuSiS₇ from the Materials Project.", "At a charge of +1 the defect can capture a hole from the valence-band top, which frees 1.85 eV. Its luminescence isn't settled, since its levels aren't, so these numbers are only for information. The atoms then move, by 2.3 amu^½ Å in mass-weighted distance, and give 0.14 eV to phonons, so the emission peaks at 1.71 eV. Of that relaxation, 0.05 eV is the correction for the cell's size, mostly for the ions' polarisation beyond it. The motion and its forces are only those within the cell. By the forces that set off that motion, the phonons' mean energy is 56 meV, and so the Huang–Rhys factor is 2.5. That makes the band 0.21 eV wide at half its height in the cold, and 0.23 eV at 300 K. The two states' parabolas cross 5.3 eV up, which is the classical barrier to capture without light. Any error in HSE06's gap passes into these energies.", "At a charge of +2, +1, 0 and −2 at least one starting structure didn't settle, or rearranged the whole cell, and is left out. Where Ce has a partly filled d or f shell, its levels are less sure, since r²SCAN misplaces such a shell. Spin–orbit coupling is left out, though it is strong in the f shell of Ce."]}, "run_times": {"this_property": ["Our DFT code, r²SCAN single point (16 atoms, 36 k-points): 18 s on 4 vCPUs (Intel Xeon Platinum 8488C).", "Our DFT code, HSE06 single point with band energies (16 atoms, 36 k-points, bands at 3 k-points): 1.7 min on 16 vCPUs (AMD EPYC).", "Our DFT code, r²SCAN single point with band energies (16 atoms, 64 k-points, bands at 4 k-points): 24 s on 4 vCPUs (AMD EPYC).", "Our DFT code, r²SCAN DFPT Γ-point phonons, permittivity and Born charges with their ground state (16 atoms, 54 k-points, further k-points of its own for the field's response): 7.7 min on 4 vCPUs (Intel Xeon Platinum 8259CL).", "pydefect, finite-size charge corrections, 30 runs: 2 to 3 s each on 4 vCPUs, summing to 73 s.", "Its runs, timed or not, include those on the perfect crystal, and any on an element, but not those behind its hull of competing phases."]}}